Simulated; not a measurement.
{"formula": "KAgSeO4", "space_group": "P31c", "property": "effective masses", "method": {"name": "r²SCAN without spin–orbit coupling or phonons, as the bare bands' conductivity masses, averaged over each edge's carriers at 300 K", "program": "The DFT code and BoltzTraP2 26.3.1", "known_error": "We have no test on bands as narrow as its holes', whose masses depend strongly on the functional, and whose real carriers often hop as small polarons, while in our tests the electrons' masses of 12 semiconductors were 8% off HSE06's."}, "notes": ["A carrier's mass is the harmonic mean over directions.", "The distance to the next band is the least at one k-point, among the states within 0.1 eV of the edge.", "Values are capped at 50 mₑ. A heavier mass is only rough, and the interpolation's noise can make it far too light.", "The remaining notes are on the crystal's structure and ground state.", "r²SCAN puts Cu's and Ag's filled d levels too high, so such a compound's gap is typically 0.8 to 1.5 eV too narrow, and can close."], "values": {"electron_mass_mₑ": 0.49, "electron_masses_by_direction_mₑ": {"in the ab plane": 0.44, "along c": 0.63}, "electron_density_of_states_mass_mₑ": 0.49, "effective_density_of_conduction_states_at_300_K_per_cm3": 8.6e+18, "conduction_bottom_at": "Γ", "distance_to_the_next_conduction_band_eV": 1.12, "hole_mass_mₑ": 3.1, "hole_masses_by_direction_mₑ": {"in the ab plane": 2.1, "along c": "over 50"}, "hole_density_of_states_mass_mₑ": 11, "effective_density_of_valence_states_at_300_K_per_cm3": 9.6e+20, "valence_top_at": "M", "distance_to_the_next_valence_band_eV": 0.0}, "structure": {"cell": {"a": 5.588, "c": 9.196}, "sites": [["K", "2a", 0, 0, 0], ["Ag", "2b", "1/3", "2/3", 0.2309], ["Se", "2b", "1/3", "2/3", 0.7951], ["O", "2b", "1/3", "2/3", 0.9734], ["O", "6c", 0.0923, 0.3593, 0.7362]], "relaxed_in": "r²SCAN", "starting_structure": "a calculated one, made by putting other elements into a structure from the Materials Project or the Crystallography Open Database and relaxing it with the learned potential PET-OMat"}, "ground_state": {"method": "r²SCAN", "program": "dft", "energy_above_hull_meV_per_atom": 32, "magnetic_order": "none"}, "notes_on_the_results": {"notes": ["Holes, whose edge lies at M: 2.09 mₑ in the ab plane and 240 along c, with a harmonic mean of 3.12. Their density-of-states mass, with all bands and valleys, is 11.4 mₑ. At the edge's own wavevector, the next band lies 0.02 eV lower. Among the states within 0.1 eV of the edge, that vertical distance falls to zero."]}, "run_times": {"this_property": ["r²SCAN single point with band energies, 2 runs (14 atoms, 48 k-points): 33 s (bands at 48 k-points) and 42 s (bands at 40 k-points) on 4 vCPUs (Intel Xeon).", "r²SCAN single point with band energies, 3 runs (14 atoms, 48 k-points): from 8 s (bands at 187 k-points) to 68 s (bands at 320 k-points) on 16 vCPUs, summing to 1.8 min.", "BoltzTraP2, band interpolation and Boltzmann transport (14 atoms, 6 bands, 235 irreducible k-points): 5 s on 4 vCPUs (AMD EPYC).", "Together these used 33 vCPU-minutes."]}}